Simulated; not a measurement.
{"formula": "CsAg5Te3", "space_group": "P4_2/mnm", "property": "the band gap in LAK, TASK, mTASK or HLE17, semilocal stand-ins for a hybrid", "method": {"name": "a meta-GGA made for gaps, starting from the crystal as relaxed in r²SCAN+rVV10", "program": "VASP 6.6.1", "settings": {"functional": "LAK"}, "run_in": "LAK", "in_general": "Each meta-GGA is self-consistent on the ground state's structure and magnetic order, without spin–orbit coupling. Against measured gaps, our mean signed errors for s–p semiconductors and for insulators over 4.5 eV were: TASK +0.1 and −0.5 eV, mTASK +0.4 and +0.5, LAK −0.2 and −2.4, HLE17 −0.3 and −1.7, and r²SCAN −0.6 and −2.5. All were low for oxides with empty d shells, and TASK averaged −0.7 in oxides and fluorides. VASP gives the levels, and our own scripts find the band edges. Any check in GPAW calls Libxc through a wrapper of our own for LAK and HLE17, and makes some of its PAW files afresh."}, "structure": {"cell": {"a": 14.619, "c": 4.547}, "sites": [["Cs", "4f", 0.1114, 0.1114, 0], ["Ag", "4g", 0.1802, 0.8198, 0], ["Ag", "8i", 0.0143, 0.3977, 0], ["Ag", "8i", 0.211, 0.415, 0], ["Te", "4f", 0.3998, 0.3998, 0], ["Te", "8i", 0.1765, 0.6146, 0]], "relaxed_in": "r²SCAN+rVV10", "starting_structure": "a measured one from the Crystallography Open Database"}, "values": {"band_gap_in_LAK_in_eV": 0.33, "excess_of_the_least_direct_gap_over_the_band_gap_in_LAK_in_eV": 0}, "notes_on_the_results": {"notes": ["Band gap in LAK, by VASP, on the structure that r²SCAN+rVV10 gave: 0.33 eV, direct, at Γ.", "Band gap in r²SCAN+rVV10 itself, by our DFT code in the ground state: 0.17 eV, direct, at Γ."]}, "run_times": {"this_calculation": ["VASP, LAK ground state and band-edge search (36 atoms, 20 k-points): 98 min on 16 vCPUs (Intel Xeon)."]}}